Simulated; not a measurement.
{"formula": "Cr2SeS2", "space_group": "Immm", "property": "band gap and magnetic moments under pressure", "method": {"name": "r²SCAN, from cells of slightly less and more volume with the shape and atoms relaxed, at 0 K", "program": "dft", "known_error": "In our tests of r²SCAN on nine mostly stiff crystals without moments, the gap's dE/d ln V was on average 1.0 eV from the measured one and its dE/dP 7 meV per GPa, though a soft crystal's error per GPa can be many times that, and those tests say nothing of a magnet's slopes."}, "notes": ["The remaining notes are on the crystal's structure and ground state.", "r²SCAN can choose the wrong magnetic order, or give one to a crystal that really has none."], "caution": "Some of these results are doubtful; see the notes after them.", "values": {"gap_slope_with_pressure_meV_per_GPa": 9.9, "gap_slope_with_log_volume_eV": -0.79, "least_direct_gap_slope_with_log_volume_eV": -1.24, "log_moment_slope_with_log_volume": 0.43, "hydrostatic_bulk_modulus_GPa": 79.5}, "structure": {"cell": {"a": 3.529, "b": 4.752, "c": 11.324}, "sites": [["Cr", "4i", 0, 0, 0.1602], ["Se", "2b", 0, 0.5, 0.5], ["S", "4j", 0.5, 0, 0.3021]], "relaxed_in": "r²SCAN", "starting_structure": "a calculated one from the Alexandria database"}, "ground_state": {"method": "r²SCAN", "program": "dft", "energy_above_hull_meV_per_atom": 91, "band_gap_eV": 0.54, "magnetic_order": "antiferromagnetic"}, "notes_on_the_results": {"notes": ["With 2% less and more volume (steps of 0.02 in ln V), and the shape and atoms relaxed, in the same magnetic order, the pressure changes by +1.65 and −1.53 GPa, which is a bulk modulus of 79.5 GPa. Each 1% of volume changes a by 0.27%, b by 0.27% and c by 0.45%.", "The r²SCAN gap changes by +14 meV when squeezed and by −17 meV when stretched, so dE/d ln V is −0.79 eV and dE/dP is 9.9 meV per GPa.", "The least direct gap changes by +23 meV when squeezed and by −26 meV when stretched, so its dE/d ln V is −1.24 eV and its dE/dP is 15.6 meV per GPa.", "The integral of the spin density's size, which is 1.33 μB per atom, changes by −0.86% when squeezed and by +0.86% when stretched, so d ln m/d ln V is 0.43.", "A slope of under 1 eV in the volume is within the method's error, so even its sign is unsure.", "The remaining notes are on the crystal's structure and ground state.", "Without a U, the gap in r²SCAN of a compound with moments on an open d shell can be several times too narrow."]}, "run_times": {"this_property": ["r²SCAN relaxation in a fixed cell, 8 runs (10 atoms, 216 k-points, spin-polarised): from 7 s (1 step) to 36 s (4 steps) on 16 vCPUs, summing to 1.8 min.", "r²SCAN single point with band energies, 3 runs (10 atoms, 216 k-points, bands at 51 k-points, spin-polarised): 8 to 14 s each on 16 vCPUs, summing to 32 s.", "Together these used 37 vCPU-minutes."]}}